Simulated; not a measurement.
{"step": "CH2CH* → CH2C* + H*", "face": "Ru(0001)", "about": "Part of a network of reactions for the thermal atomic layer deposition of Ru on itself. The slab was cut from the crystal at rev-vdW-DF2's lattice (a = 2.711, c = 4.276 Å), and is 6.4 Å thick, with its lowest 50% of atoms held. In rev-vdW-DF2's tests of this slab with Cl, CO and an adatom, a finer k-mesh than the energies' moved an energy of adsorption by up to 0.01 eV (0.5%), a wider cell (where the site was the same) by 0.01 eV (0.6%), and more held layers by 0.07 eV (3.3%), where the percentages are of those energies' mean size.", "method": "Plane-wave PAW DFT in our DFT code. rev-vdW-DF2 made the structures and vibrations, from starts that learned potentials proposed, and r²SCAN+rVV10, optB88-vdW and RPBE are single points on those structures. optB88-vdW is close kin to rev-vdW-DF2, so their agreement shows little, and RPBE has no dispersion, so it binds large fragments too weakly. A star marks what is adsorbed. Each fragment is alone in its cell on a clean face, where a film that grows is crowded and rough. Energies are electronic, with no zero-point energy unless they say so. The slab is Ru64, with its lowest 32 atoms held, in a cell of 1.02 nm² by 22.5 Å, with a dipole correction. Its k-mesh is 2×2 shifted for structures and 3×3 shifted for energies, which are extrapolated from a Gaussian smearing of 0.2 eV. Each energy had a search for lower electronic states. rev-vdW-DF2's also tested for a magnet, and the other methods have spin only where it found one. Wavenumbers are with the slab held still, so by the reduced mass the stretch of a bond to one of its atoms is too low, by up to about half where that atom is much the lighter. Reactants and products are each at their lowest found, and apart, from runs that aren't among those timed here. Atoms count as bonded within 1.22 times the sum of their covalent radii plus 0.1 Å, and hollows of different stacking aren't told apart.", "search": "The learned potential PET-MAD began 18 scans and 40 guesses with the bonds half made, and refined the lowest, which it also tried at 24 other places. DFT tried 2 of the lowest paths, and a lower one may exist. Moves between sites and conformers are taken to be faster than the step. One calculator jumped between all these structures, which is the likely cause of any warning on its trajectory's energy.", "known_errors": ["Against 15 barriers of small molecules on Ru, Rh, Ir and NiAl, derived from measurements (three are those of functionals that match molecular beams, one of them RPBE), the mean absolute error was 0.41 eV (46% of the mean size) in rev-vdW-DF2, 0.50 (55%) in r²SCAN+rVV10, 0.35 (39%) in optB88-vdW and 0.16 (18%) in RPBE. On average rev-vdW-DF2 put the 7 from the gas 0.56 eV (77%) too low, the 5 splittings on the surface 0.29 eV (31%) too low and the 3 recombinations 0.28 eV (22%) too high. In rev-vdW-DF2, 29 differences between them of over 0.2 eV (0.87 on average) were 58% off, and 86% had the right sign. So rev-vdW-DF2 missed our pass mark (0.2 eV and 25%, with differences under 50% off and 85% right in sign). RPBE met it. Trends between faces are barely tested. No measured case had a halogen, a precursor or a large ligand, or was on Mo or a silicide.", "A random 162 steps were searched again on PET-MAD alone, about three times as hard and from another seed. In rev-vdW-DF2 its top was over 0.1 eV lower (about 14% of a typical barrier) in 24, and that much higher in 11. Only 10 of the lower ones were converged saddles that lead to the products, and those were at most 0.5 eV lower.", "As a test of the program alone, VASP made r²SCAN+rVV10 single points on the same structures for 1099 steps of smaller fragments without spin. Its barriers differed from our DFT code's by a mean 0.004 eV (0.6% of their mean size), and by at most 0.03."], "outcome": "The top is a saddle that was converged on DFT's forces, with a negative curvature along its mode. DFT relaxations from its two sides gave the structures before and after it. Those could stop at 0.05 eV/Å, so either may be a shelf and no true minimum.", "top_above_the_reactants_eV": {"rev-vdW-DF2": 0.1, "r²SCAN+rVV10": 0.09, "optB88-vdW": 0.12, "RPBE": 0.11, "range": "0.03 eV, 29% of their mean size (0.03 eV without RPBE)"}, "reaction_energy_eV": {"rev-vdW-DF2": -0.52, "r²SCAN+rVV10": -0.57, "optB88-vdW": -0.5, "RPBE": -0.49, "range": "0.08 eV, 15% of their mean size (0.07 eV without RPBE)", "signs": "agree"}, "rates": {"about": "By transition-state theory, at kT/h over the highest in free energy of the top and the two sides, with no tunnelling, diffusion or count of equivalent paths. Where two fragments meet, a constant is per site, and is to be multiplied by both coverages. The adsorbate's atoms vibrate harmonically on a rigid slab, with imaginary modes and those under 50 cm⁻¹ raised to that, which understates the entropy of what is loosely bound.", "°C": [200, 300, 400], "forward": {"rev-vdW-DF2_zero_point_change_to_the_top_eV": -0.09, "rev-vdW-DF2_prefactor_over_the_top_at_300_°C_per_s": "8.6e+12", "log10_rate_constant_per_s": {"rev-vdW-DF2": [12.7, 12.8, 12.9], "r²SCAN+rVV10": [12.8, 12.9, 13.0], "optB88-vdW": [12.5, 12.7, 12.8], "RPBE": [12.7, 12.8, 12.8], "range": [0.3, 0.2, 0.2], "range_without_RPBE": [0.3, 0.2, 0.2]}}, "backward": {"rev-vdW-DF2_zero_point_change_to_the_top_eV": -0.01, "rev-vdW-DF2_prefactor_over_the_top_at_300_°C_per_s": "1.0e+13", "log10_rate_constant_per_s": {"rev-vdW-DF2": [6.5, 7.7, 8.5], "r²SCAN+rVV10": [6.1, 7.3, 8.2], "optB88-vdW": [6.5, 7.7, 8.5], "RPBE": [6.7, 7.8, 8.6], "range": [0.6, 0.5, 0.4], "range_without_RPBE": [0.4, 0.4, 0.3]}}}, "in_rev-vdW-DF2": {"apart": {"CH2CH*": "C to 3 Ru; H to 1 Ru; C to 1 Ru", "CH2C*": "C to 3 Ru; C to 1 Ru", "H*": "H to 3 Ru"}, "along_the_path": {"before": {"eV_against_the_top_on_the_structures_mesh": -0.11, "parting_C1–H2_Å": 1.2, "bonded": "C to 3 Ru; H to 1 Ru; C to 1 Ru"}, "top": {"eV_against_the_top_on_the_structures_mesh": 0.0, "parting_C1–H2_Å": 1.52, "bonded": "C to 3 Ru; H to 1 Ru; C to 1 Ru"}, "after": {"eV_against_the_top_on_the_structures_mesh": -0.59, "parting_C1–H2_Å": 3.12, "bonded": "C to 3 Ru; H to 3 Ru; C to 1 Ru"}}, "at_the_top": {"bonds_to_the_slab_Å": {"C1–Ru(s)": [2.02, 2.05, 2.12], "H2–Ru(s)": [1.68], "C3–Ru(s)": [2.25]}, "own_bonds_Å": {"C1–C3": 1.42, "C3–H4": 1.09, "C3–H5": 1.09}, "bader_charge_e": -0.49, "bader_charges_e": {"C1": -0.45, "H2": -0.03, "C3": -0.11, "H4": 0.05, "H5": 0.05}, "work_function_eV": {"clean": 5.3, "with_it": 5.01}, "d_band_centre_of_the_bonded_atoms_when_clean_eV": -1.46, "largest_move_of_a_slab_atom_Å": 0.11, "wavenumbers_cm-1": "733i 186 251 370 403 480 558 651 861 980 1232 1412 1834 3002 3085", "structure_Å": "C1 0.00 0.00 1.35; H2 -0.02 1.47 1.74; C3 0.92 -0.62 2.23; H4 1.62 -0.01 2.81; H5 0.67 -1.59 2.67; Ru(s) -1.35 -0.82 0.09; Ru(s) 1.46 -0.82 0.05; Ru(s) 0.06 1.60 0.07"}}, "run_times": ["a search for a fragment's poses with the learned potential PET-MAD (69 atoms): 98 s on 16 vCPUs (AMD EPYC).", "a search for a step's saddles with the learned potential PET-MAD (69 atoms): 370 s on 16 vCPUs (AMD EPYC).", "rev-vdW-DF2 search for a saddle and its ends in our DFT code, with the learned potential PET-MAD choosing the steps (69 atoms): 343 s on 16 vCPUs (AMD EPYC).", "rev-vdW-DF2 relaxation of a slab in our DFT code (64 atoms): 29 s on 16 vCPUs (AMD EPYC).", "rev-vdW-DF2 single point on a slab in our DFT code, with a search for lower electronic states, 3 runs (64 to 69 atoms): 16 to 310 s each on 16 vCPUs (AMD EPYC).", "r²SCAN+rVV10 single point on a slab in our DFT code, with a search for lower electronic states, 2 runs (64 to 69 atoms): 117 to 130 s each on 16 vCPUs (AMD EPYC).", "optB88-vdW single point on a slab in our DFT code, with a search for lower electronic states, 2 runs (64 to 69 atoms): 32 to 39 s each on 16 vCPUs (AMD EPYC).", "RPBE single point on a slab in our DFT code, with a search for lower electronic states, 2 runs (64 to 69 atoms): 24 to 38 s each on 16 vCPUs (AMD EPYC).", "rev-vdW-DF2 force constants of an adsorbate by finite differences in our DFT code (69 atoms): 288 s on 16 vCPUs (AMD EPYC)."]}